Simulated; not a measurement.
{"formula": "C10H20O4", "space_group": "P-1", "property": "spin–orbit splittings at the band edges", "method": {"name": "r²SCAN with spin–orbit coupling", "program": "dft", "known_error": "In our tests on 11 semiconductors with no atom heavier than tellurium, r²SCAN's split-off energies were typically 5% under the measured ones (in Carrier and Wei, arXiv:cond-mat/0403409), while its gaps are usually too narrow, and its spin splittings have had only one test against measurement (Sakano et al., arXiv:1205.3005)."}, "notes": ["The bands, and so the gap, were made self-consistent with spin–orbit coupling, with no atom moved.", "The crystal has an inversion, which with time reversal keeps every level twofold, so no band's spins are split.", "Coordinates of k are in the reciprocal axes of the conventional cell.", "The remaining notes are on the crystal's structure and ground state.", "In a crystal of molecules, the gap in r²SCAN+rVV10 was typically 35 to 45% narrower than by G₀W₀ in our tests."], "values": {"r²SCAN_gap_without_the_coupling_eV": 5.84, "r²SCAN_gap_with_the_coupling_eV": 5.84, "valence_top_at": "near k = (0.08, 0.38, −0.17)", "conduction_bottom_at": "Γ", "valence_spin_splitting_meV": 0, "valence_spin_splitting_coefficient_α_eV_Å": 0, "conduction_spin_splitting_meV": 0, "conduction_spin_splitting_coefficient_α_eV_Å": 0}, "structure": {"cell": {"a": 5.669, "b": 5.923, "c": 17.741, "alpha": 82.4, "beta": 86.65, "gamma": 61.44}, "sites": [["C", "2i", 0.0006, 0.065, 0.3729], ["C", "2i", 0.0338, 0.3079, 0.3663], ["C", "2i", 0.0789, 0.391, 0.1572], ["C", "2i", 0.1164, 0.6321, 0.1463], ["C", "2i", 0.1548, 0.1247, 0.8501], ["C", "2i", 0.1527, 0.3393, 0.2886], ["C", "2i", 0.2395, 0.4554, 0.6251], ["C", "2i", 0.2287, 0.2783, 0.4276], ["C", "2i", 0.2512, 0.641, 0.0697], ["C", "2i", 0.2942, 0.6063, 0.2118], ["H", "2i", 0.078, 0.9631, 0.5709], ["H", "2i", 0.0686, 0.5914, 0.8834], ["H", "2i", 0.1234, 0.9566, 0.8493], ["H", "2i", 0.1392, 0.9187, 0.6699], ["H", "2i", 0.1394, 0.6208, 0.0251], ["H", "2i", 0.1915, 0.8922, 0.3658], ["H", "2i", 0.1509, 0.2502, 0.4838], ["H", "2i", 0.2216, 0.2785, 0.6309], ["H", "2i", 0.2565, 0.1466, 0.7977], ["H", "2i", 0.2705, 0.2194, 0.1478], ["H", "2i", 0.2554, 0.45, 0.4244], ["H", "2i", 0.2764, 0.0049, 0.9584], ["H", "2i", 0.3213, 0.4772, 0.5689], ["H", "2i", 0.308, 0.7839, 0.2133], ["H", "2i", 0.3524, 0.17, 0.2819], ["H", "2i", 0.3819, 0.4358, 0.6676], ["H", "2i", 0.4257, 0.1106, 0.4219], ["H", "2i", 0.4096, 0.8759, 0.0725], ["H", "2i", 0.4556, 0.4776, 0.0709], ["H", "2i", 0.4985, 0.4459, 0.2062], ["O", "2i", 0.0201, 0.6423, 0.769], ["O", "2i", 0.1833, 0.5632, 0.2827], ["O", "2i", 0.2539, 0.8803, 0.0491], ["O", "2i", 0.3263, 0.0829, 0.9118]], "relaxed_in": "r²SCAN+rVV10", "starting_structure": "a measured one from the Crystallography Open Database"}, "ground_state": {"method": "r²SCAN+rVV10", "program": "dft", "energy_above_hull_meV_per_atom": 137, "magnetic_order": "none"}, "notes_on_the_results": {"notes": ["Without the coupling, neither edge is a threefold level that lies clear of the other bands, so no split-off energy is given.", "The remaining notes are on the crystal's structure and ground state.", "Its volume ends 8% smaller than in the measured structure from which it began. The calculation leaves out thermal and zero-point expansion."]}, "run_times": {"this_property": ["r²SCAN single point, 2 runs (68 atoms): 17 s (24 k-points) and 25 s (84 k-points) on 16 vCPUs (Intel Xeon).", "r²SCAN single point with band energies, 2 runs (68 atoms, 24 k-points): 28 s (bands at 75 k-points) and 29 s (bands at 22 k-points) on 16 vCPUs (Intel Xeon).", "r²SCAN+SOC single point with band energies (68 atoms, 24 k-points, with a search for the band edges over many further k-points): 48 s on 16 vCPUs (Intel Xeon).", "Together these used 39 vCPU-minutes."]}}